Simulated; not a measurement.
{"formula": "Ba2Fe2N3", "space_group": "Cmce", "property": "lattice thermal conductivity", "of": {"temperature_K": 300}, "method": {"name": "harmonic phonons by finite displacements in r²SCAN", "program": "Our DFT code for the forces and phonopy 4.13 for the interpolation, with our own scripts for the force constants and sums", "known_error": "In our tests of r²SCAN, 11 of 136 crystals with a measured structure had an imaginary mode, and in 7 crystals whose lowest mode was at 20i to 73i cm⁻¹, VASP's lay within 9 cm⁻¹ of it."}, "notes": ["The electrons are smeared by 0.15 eV, which weakens any anomaly that comes from the Fermi surface.", "The k-points can move a metal's low modes far: in our tests a denser mesh raised one by half in one metal, and made a large imaginary one real in another.", "Wavevectors q are in the reciprocal axes of the conventional cell.", "The remaining notes are on the crystal's structure and ground state.", "r²SCAN can give a metal moments that are too large, or that the real one lacks, and can choose the wrong order."], "caution": "Some of these results are doubtful; see the notes after them.", "structure": {"cell": {"a": 8.535, "b": 10.407, "c": 5.754}, "sites": [["Ba", "8e", 0.25, 0.1175, 0.25], ["Fe", "8f", 0, 0.1526, 0.8394], ["N", "4a", 0, 0, 0], ["N", "8f", 0, 0.2151, 0.5476]], "relaxed_in": "r²SCAN", "starting_structure": "a calculated one from the Alexandria database"}, "values": {"conductivity_W_per_m_K": null}, "ground_state": {"method": "r²SCAN", "program": "our DFT code", "energy_above_hull_meV_per_atom": 0, "magnetic_order": "antiferromagnetic"}, "notes_on_the_results": {"notes": ["No conductivity was calculated, since the Boltzmann equation needs every phonon to be real.", "The imaginary modes weren't calculated again with more k-points, although too few can make one where the bands are steep.", "There are imaginary modes at 3 of the 6 wavevectors that were calculated. The lowest calculated mode is 199i cm⁻¹ at q = (1/2, 1/2, 0). It has 74% of its kinetic energy on N and 25% on Fe. N moves furthest. So in r²SCAN the crystal would distort at 0 K, but that functional can invent such a mode in a magnetic metal. In our test it gave a stable ferromagnet (hcp Co) a mode of about 250i cm⁻¹ in two codes, where PBEsol has a real one at 266 cm⁻¹.", "The remaining notes are on the crystal's structure and ground state.", "The crystal's relaxation moved far from the starting structure.", "The crystal's relaxation began in space group P2_1/c with 14 atoms in the primitive cell, and ended within 0.03 Å of the higher symmetry of space group Cmce.", "Without a U, r²SCAN may turn an insulating nitride with moments into a metal: in our tests HSE06 opened a gap of over 0.3 eV in 12 of 40 such metals."]}, "run_times": {"this_property": ["Our DFT code, r²SCAN single point, 64 runs (spin-polarised): from 29 s (28 atoms, 96 k-points) to 2.1 min (56 atoms, 48 k-points) on 16 vCPUs (AMD EPYC), summing to 88 min.", "phonopy, phonon spectrum and thermal properties from given force constants (14 atoms): 2 s on 4 vCPUs (AMD EPYC).", "phonopy, phonon density of states from given force constants (14 atoms): 2 s on 4 vCPUs (AMD EPYC).", "Together these used 24 vCPU-hours."]}}